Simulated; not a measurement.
{"formula": "V3Ga", "space_group": "Pm-3n", "property": "the elastic constants, and the bulk, shear and Young's moduli, in HSE06+D3", "method": {"name": "small strains in HSE06, starting from the crystal as relaxed in HSE06+D3", "program": "dft", "run_in": "HSE06+D3", "as_run": ["There are no reliable elastic constants in HSE06+D3. A cell's moments in r²SCAN differ between the two k-meshes, so it can't correct for the coarse k-mesh."], "in_general": "The crystal is relaxed in HSE06, with D3 dispersion if its ground state is in HSE06+D3 or has layers, chains or molecules, and strained slightly along each independent direction, in its magnetic order. Each cell's atoms are relaxed on a coarse k-mesh, and r²SCAN's change of stress on a fine one corrects for that, except in magnetic, correlated or nearly gapless insulators. The moduli are Hill's means at 0 K. The DFT code relaxes the crystal and each strained cell's atoms, and gives the stresses. Our own scripts combine them and fit the constants.", "caveats": ["Those differ slightly, which adds to the error of any difference between the runs, and can by itself fail a check."]}, "caution": "Some of these results are doubtful; see the notes after them.", "values": {"bulk_modulus_in_HSE06+D3_in_GPa": null, "shear_modulus_in_HSE06+D3_in_GPa": null, "Young's_modulus_in_HSE06+D3_in_GPa": null}, "structure": {"cell": {"a": 4.78}, "sites": [["V", "6c", 0.25, 0, 0.5], ["Ga", "2a", 0, 0, 0]], "relaxed_in": "HSE06+D3", "starting_structure": "a calculated one from the Materials Project"}, "notes_on_the_results": {"notes": ["There are no reliable elastic constants in HSE06+D3. A cell's moments in r²SCAN differ between the two k-meshes, so it can't correct for the coarse k-mesh.", "A linear fit to the stresses all the same gives, in GPa, C₁₁ = 321, C₁₂ = 120, C₄₄ = 90.4 (atoms relaxed under strains of about 2%, averaged over magnetic domains). Hill's mean of those gives a bulk modulus of 187 GPa and a shear modulus of 94.2 GPa. These numbers may be far off, and don't count as results."]}, "run_times": {"this_calculation": ["r²SCAN+rVV10 relaxation in a fixed cell for the elastic constants, 5 runs (8 atoms, 14×14×14 k-mesh, spin-polarised): from 3.8 min (3 steps) to 12 min (7 steps) on 16 vCPUs, summing to 48 min.", "HSE06+D3 relaxation in a fixed cell for the elastic constants, 5 runs (8 atoms, 108 k-points, spin-polarised): from 4.2 min (3 steps) to 15 min (7 steps) on 16 vCPUs (AMD EPYC), summing to 45 min.", "r²SCAN+rVV10 single point for the elastic constants, 9 runs (8 atoms, spin-polarised): from 9 s (108 k-points) to 22 s (175 k-points) on 4 vCPUs (AMD EPYC), summing to 2.3 min.", "r²SCAN+rVV10 single point for the elastic constants, 5 runs (8 atoms, 14×14×14 k-mesh, spin-polarised): 56 s to 3.7 min each on 16 vCPUs (AMD EPYC), summing to 12 min.", "HSE06+D3 single point for the elastic constants, 4 runs (8 atoms, 175 k-points, spin-polarised): 10 to 19 min each on 16 vCPUs (AMD EPYC), summing to 58 min.", "Together these used 44 vCPU-hours."]}}